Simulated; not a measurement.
{"formula": "Cr2O3", "space_group": "R-3", "property": "refractive index and optical absorption", "method": {"name": "r²SCAN+U by independent particles, moved to HSE06's gap, without excitons, local fields, phonons or spin–orbit coupling", "program": "dft", "known_error": "We have no test on magnets, and in our tests on 54 other crystals with direct gaps over 1.2 eV, it missed the refractive index measured below the gap by 3% on average."}, "notes": ["In a magnet one shift for all transitions is crude, and those within an ion's own shell, which colour many such crystals, are missing.", "The onsets share the error of HSE06's gap. In our tests on 44 magnetic insulators of 3d metals, HSE06 missed the measured gap, mostly an edge of absorption, by 0.7 eV on average, and was usually too wide.", "Coordinates of k are in the reciprocal axes of the conventional cell.", "The remaining notes are on the crystal's structure and ground state.", "A non-collinear magnetic order, of which none was calculated, may be lower.", "In our tests on oxides, the gap in r²SCAN with a U missed measured ones by 0.5 eV on average, and was about as often too wide as too narrow.", "r²SCAN+U can choose the wrong magnetic order, or give one to a crystal that really has none."], "values": {"refractive_index_at_long_wavelengths": 2.18, "electronic_permittivity": 4.76, "refractive_index_at_589_nm": 2.24, "refractive_index_at_589_nm_by_polarisation": {"across c": 2.25, "along c": 2.22}, "birefringence_at_long_wavelengths": 0.031, "birefringence_at_589_nm": 0.033, "abbe_number": 26, "onset_of_direct_absorption_at_1_per_μm_eV": 4.42, "onset_above_band_gap_eV": 0.48, "onset_of_direct_absorption_at_10_per_μm_eV": 4.76, "direct_absorption_at_589_nm_per_μm": 0, "efficiency_of_an_ideal_solar_cell_0.5_μm_thick_by_direct_absorption_percent": 0.0}, "measured": ["Measured on Cr2O3 (R-3c): electronic permittivity 6.5 (from n squared).", "Measured on Cr2O3 (R-3c): electronic permittivity 6.5 (square of refractive index).", "Measured on Cr2O3 (hexagonal, R-3c): refractive index 2.55.", "Measured on Cr2O3 (trigonal, R-3c): refractive index 2.5 (in the basal plane).", "Measured on Cr2O3 (corundum, R-3c): refractive index 2.5 (at 589 nm, along c).", "Measured on Cr2O3 (R-3c): refractive index 2.551 (at 589 nm, 298 K).", "Measured on Cr2O3 (hexagonal, R-3c): refractive index 2.551 (at 589 nm)."], "structure": {"cell": {"a": 5.036, "c": 14.053}, "sites": [["Cr", "3a", 0, 0, 0], ["Cr", "3b", 0, 0, 0.5], ["Cr", "6c", 0, 0, 0.1845], ["O", "18f", 0.014, 0.3102, 0.0925]], "relaxed_in": "r²SCAN+U (U = 1 eV on Cr)", "starting_structure": "a calculated one from the Materials Project"}, "ground_state": {"method": "r²SCAN+U", "program": "dft", "energy_above_hull_meV_per_atom": 71, "magnetic_order": "ferrimagnetic"}, "notes_on_the_results": {"notes": ["Every transition is moved up by 1.47 eV, which makes the least direct gap 4.27 eV, as in HSE06. The band gap in HSE06 is 3.94 eV, and without a phonon or the flip of a spin nothing is absorbed between the two.", "The transition across r²SCAN+U's least direct gap, at the zone-boundary point k = (0, 0.5, 1), is forbidden or nearly so: its Kane energy 2|p|²/m is under 0.01 eV. The first transition at that point whose mean Kane energy is 1 eV or more lies 2.27 eV higher.", "The polarisations' onsets lie close together: their spread, from where one reaches 1 per μm to where all do, is 0.01 eV.", "Up to 11 eV, the mean ε₂, smoothed by 0.1 eV, has peaks of 4.5 at 5.9 eV, 8.3 at 7.4 eV and 6.4 at 8.9 eV.", "The remaining notes are on the crystal's structure and ground state.", "The crystal lies 71 meV per atom above another structure of this formula, a measured one (COD 9015000) in space group R-3c.", "Its opposed Cr moments are equal, as in an antiferromagnet, and it counts as ferrimagnetic only because no symmetry relates their sites."]}, "run_times": {"this_property": ["HSE06 single point (10 atoms, 4×4×4 k-mesh, spin-polarised): 15 s on 16 vCPUs (Intel Xeon).", "r²SCAN+U single point with independent-particle optics (10 atoms, 432 k-points, 92 bands, k·p interpolation between the k-points, spin-polarised): 45 s on 16 vCPUs (Intel Xeon).", "r²SCAN+U single point with independent-particle optics (10 atoms, 432 k-points, 1 k-point for the optics, 35 empty bands, spin-polarised): 25 s on 16 vCPUs (Intel Xeon).", "Together these used 23 vCPU-minutes."]}}